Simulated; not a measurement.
{"material": "amorphous Al₀.₇Er₀.₃O₁.₅ on GaAs", "family": "amorphous insulators on silicon, germanium and other cubic channels", "design": {"channel": "GaAs", "host": "Al", "guest": "Er", "share": 0.3, "nitrogen": 0}, "what": "one periodic stack of amorphous Al₀.₇Er₀.₃O₁.₅ and GaAs(001), with two interfaces", "formula": "Al42Er18Ga48As40O102", "method": "A stack is periodic, with two abrupt interfaces on GaAs(001), and has no native oxide, interlayer, hydrogen or fixed charge. Both of the channel's faces end in Ga. The insulator has just enough extra anions to take the electrons of the faces' cut bonds. The insulator was melted and quenched between the faces by the learned potential PET-MAD, with every mass set to 25 u, under restraints that keep the channel whole, its back bonds free of anions, the anions apart and the film unpolarised. Then r²SCAN relaxed it for up to about eight steps at one k-point, with the channel's inner planes held, and lined up the two sides by the potentials at their atoms. The insulator's edges are medians over 6 cells of the glass alone, which PET-MAD quenched and r²SCAN relaxed. They are from PBE0 with 1/ε∞ of exact exchange, in one snapshot of PET-MAD's zero-point and 300 K vibrations. The channel's edges are HSE06's at r²SCAN's lattice, with the valence edge raised as spin–orbit coupling raises r²SCAN's. The code is our DFT code, but for the channel's lattice and spin–orbit shift and the glass's ε∞, which are VASP's.", "check_against_measurements": {"summary": "This method failed its check, against internal photoemission from one group on 12 channels and photoemission from seven groups on silicon. Between channels, a change in the insulator's conduction edge over the channel's valence edge was 0.68 eV off (root mean square), where 0.5 was allowed and predicting no change gives 0.70. A change of insulator was 0.69 eV off for electrons, against 0.64, and 0.87 for holes, against 0.92. Without silica, both were about twice as far off as predicting no change. Against internal photoemission, the conduction edges of insulators other than silica lay 0.5 eV too low on silicon, on average, and 0.5 eV too high on germanium. Barriers for holes were 0.7 eV too high on average, and Al₂O₃'s and HfO₂'s on silicon 0.9 to 2.3 eV too high. Nine of the alloy channels weren't compared, SiGe among them. The channel's gap, which the barrier for electrons subtracts, is unchecked, as are the density, the permittivity and the bonds.", "properties": {}}, "known_limit": "Where our DFT code holds a lanthanide's 4f shell in the core, it uses pslibrary's PAW files with an added f projector. That projector was set by agreement with VASP, so a repeat in VASP isn't wholly independent.", "caveats": ["The potential feels no long-range field, and it sets where the ions near the interface end up, and so the interface's dipole. Melting eight pairs again in r²SCAN moved their mean barriers by up to 0.7 eV, and the standard errors leave that out.", "A stack has a gap if r²SCAN gives it over 0.3 eV at its one k-point. The others are averaged in, and the mean is unsound if they are the majority.", "The learned potential treated Er as Y. DFT has Er with its 4f shell in the core, so the edges leave out any 4f levels.", "By our own rule, a cell is partly crystallised if its cations' strongest Bragg peak is over half a perfect crystal's. Glassy ones have 0.15 to 0.4 of it, and some lie between.", "The hybrid's gaps of these glasses can miss those of real films by about 2 eV either way. Silica's is 9.9 eV against a measured 8.9 (Afanas'ev and Stesmans, 2000)."], "against_photoemission": "This very pair wasn't compared. In the check's Al₂O₃ on GaAs, the insulator's conduction edge over the channel's valence edge is 0.12 eV below one group's measured value, and the barrier for holes is 1.19 eV above what follows from that group's gap of the insulator. This design may miss by another amount.", "this_stack": {"electron_barrier_ev": 2.018, "hole_barrier_ev": 3.373, "r2scan_gap_at_one_k_point_ev": 1.779}, "mean_of_all_stacks": {"electron_barrier_ev": 2.06, "hole_barrier_ev": 3.333, "percent_with_a_gap": 100.0}, "partly_crystallised": false, "strongest_bragg_peak_of_the_cations": 0.171, "mean_atom_of_the_channel_faces": {"bonds_to_insulator_anions": 2.0, "bonds_to_insulator_cations": 0.062, "bonds_along_the_face": 0.0, "share_with_under_four_bonds": 0.0}, "largest_force_left_ev_angstrom": 0.144, "quench_ps": 13.8, "structure_from_learned_potential": {"lattice_angstrom": [[11.336, 0.0, 0.0], [0.0, 11.336, 0.0], [0.0, 0.0, 32.69]], "sites_fractional": [["Ga", 0.9733, 0.9639, 0.4315], ["Ga", 0.281, 0.2511, 0.4326], ["Ga", 0.9788, 0.4842, 0.4359], ["Ga", 0.2662, 0.7696, 0.4437], ["Ga", 0.5085, 0.9577, 0.4356], ["Ga", 0.7604, 0.267, 0.4272], ["Ga", 0.4894, 0.4491, 0.4397], ["Ga", 0.7722, 0.7431, 0.4334], ["As", 0.1264, 0.368, 0.3956], ["As", 0.3934, 0.1122, 0.3917], ["As", 0.1319, 0.871, 0.3933], ["As", 0.3785, 0.619, 0.4007], ["As", 0.6195, 0.3721, 0.3858], ["As", 0.8788, 0.1225, 0.3894], ["As", 0.6329, 0.8553, 0.3888], ["As", 0.8859, 0.6214, 0.3877], ["Ga", 0.0036, 0.2503, 0.3473], ["Ga", 0.2518, 0.0013, 0.3484], ["Ga", 0.0062, 0.7526, 0.3464], ["Ga", 0.2496, 0.5021, 0.3516], ["Ga", 0.4987, 0.2444, 0.3451], ["Ga", 0.7484, 0.0, 0.347], ["Ga", 0.4935, 0.74, 0.3487], ["Ga", 0.7499, 0.5022, 0.3461], ["As", 0.125, 0.125, 0.3034], ["As", 0.375, 0.375, 0.3034], ["As", 0.125, 0.625, 0.3034], ["As", 0.375, 0.875, 0.3034], ["As", 0.625, 0.125, 0.3034], ["As", 0.875, 0.375, 0.3034], ["As", 0.625, 0.625, 0.3034], ["As", 0.875, 0.875, 0.3034], ["Ga", 0.0, 0.0, 0.2601], ["Ga", 0.25, 0.25, 0.2601], ["Ga", 0.0, 0.5, 0.2601], ["Ga", 0.25, 0.75, 0.2601], ["Ga", 0.5, 0.0, 0.2601], ["Ga", 0.75, 0.25, 0.2601], ["Ga", 0.5, 0.5, 0.2601], ["Ga", 0.75, 0.75, 0.2601], ["As", 0.125, 0.375, 0.2167], ["As", 0.375, 0.125, 0.2167], ["As", 0.125, 0.875, 0.2167], ["As", 0.375, 0.625, 0.2167], ["As", 0.625, 0.375, 0.2167], ["As", 0.875, 0.125, 0.2167], ["As", 0.625, 0.875, 0.2167], ["As", 0.875, 0.625, 0.2167], ["Ga", 0.0, 0.25, 0.1734], ["Ga", 0.25, 0.0, 0.1734], ["Ga", 0.0, 0.75, 0.1734], ["Ga", 0.25, 0.5, 0.1734], ["Ga", 0.5, 0.25, 0.1734], ["Ga", 0.75, 0.0, 0.1734], ["Ga", 0.5, 0.75, 0.1734], ["Ga", 0.75, 0.5, 0.1734], ["As", 0.125, 0.125, 0.13], ["As", 0.375, 0.375, 0.13], ["As", 0.125, 0.625, 0.13], ["As", 0.375, 0.875, 0.13], ["As", 0.625, 0.125, 0.13], ["As", 0.875, 0.375, 0.13], ["As", 0.625, 0.625, 0.13], ["As", 0.875, 0.875, 0.13], ["Ga", 0.9926, 0.0052, 0.0883], ["Ga", 0.2595, 0.2446, 0.0877], ["Ga", 0.9996, 0.5054, 0.0853], ["Ga", 0.2469, 0.752, 0.0855], ["Ga", 0.4979, 0.0021, 0.0861], ["Ga", 0.7452, 0.2567, 0.0865], ["Ga", 0.4997, 0.5044, 0.0854], ["Ga", 0.7516, 0.7522, 0.0839], ["As", 0.1417, 0.3802, 0.049], ["As", 0.3867, 0.1321, 0.0389], ["As", 0.1158, 0.8854, 0.0438], ["As", 0.3774, 0.6369, 0.0404], ["As", 0.6329, 0.3882, 0.0422], ["As", 0.8734, 0.1332, 0.0436], ["As", 0.6211, 0.8829, 0.0422], ["As", 0.8844, 0.6348, 0.036], ["Ga", 0.0241, 0.2481, 0.0092], ["Ga", 0.2292, 0.0244, 0.0042], ["Ga", 0.9689, 0.8071, 0.9949], ["Ga", 0.2821, 0.479, 0.0028], ["Ga", 0.5023, 0.281, 0.9953], ["Ga", 0.7489, 0.0096, 0.9996], ["Ga", 0.5245, 0.7391, 0.9963], ["Ga", 0.7435, 0.5276, 0.9937], ["Al", 0.8965, 0.3031, 0.5357], ["O", 0.4469, 0.5548, 0.8202], ["Al", 0.4196, 0.5376, 0.7046], ["Er", 0.7127, 0.0201, 0.6983], ["O", 0.8518, 0.2366, 0.8983], ["Al", 0.0716, 0.4181, 0.9373], ["Er", 0.429, 0.0141, 0.6179], ["O", 0.07, 0.0486, 0.7553], ["Er", 0.1707, 0.3383, 0.5495], ["Al", 0.5586, 0.8848, 0.7752], ["O", 0.2327, 0.9453, 0.9547], ["Al", 0.9771, 0.6501, 0.749], ["Al", 0.1155, 0.9346, 0.9189], ["O", 0.2315, 0.0366, 0.6346], ["Al", 0.4709, 0.4327, 0.7868], ["O", 0.8251, 0.8747, 0.9814], ["O", 0.9859, 0.7931, 0.7695], ["O", 0.6735, 0.3691, 0.8807], ["O", 0.099, 0.5585, 0.7336], ["O", 0.5234, 0.0354, 0.6733], ["Al", 0.2832, 0.5507, 0.8233], ["O", 0.2454, 0.5887, 0.8766], ["O", 0.1786, 0.5309, 0.5383], ["O", 0.6591, 0.778, 0.5655], ["Er", 0.543, 0.777, 0.5156], ["O", 0.706, 0.6828, 0.819], ["Al", 0.1313, 0.0753, 0.5947], ["O", 0.3855, 0.8747, 0.4648], ["Al", 0.2779, 0.4665, 0.9106], ["Al", 0.3595, 0.7609, 0.7763], ["O", 0.3438, 0.8418, 0.6427], ["O", 0.4161, 0.2195, 0.6354], ["O", 0.1862, 0.0926, 0.544], ["O", 0.4617, 0.1781, 0.551], ["Er", 0.8612, 0.8177, 0.8341], ["O", 0.8494, 0.9773, 0.7867], ["O", 0.381, 0.3475, 0.4613], ["O", 0.4307, 0.9067, 0.5593], ["O", 0.9805, 0.3382, 0.9672], ["O", 0.0975, 0.7895, 0.6658], ["Er", 0.6865, 0.3253, 0.7393], ["Al", 0.563, 0.0292, 0.8497], ["Er", 0.1712, 0.5978, 0.6649], ["Al", 0.9616, 0.8415, 0.5776], ["O", 0.0162, 0.6973, 0.8538], ["O", 0.5881, 0.1593, 0.7337], ["Er", 0.6228, 0.2836, 0.5228], ["O", 0.747, 0.0509, 0.943], ["Er", 0.2447, 0.2697, 0.6704], ["Al", 0.9481, 0.1264, 0.8754], ["O", 0.04, 0.2789, 0.6733], ["Al", 0.9911, 0.2642, 0.622], ["Al", 0.6409, 0.2924, 0.8351], ["Al", 0.1036, 0.1677, 0.7864], ["O", 0.4905, 0.2869, 0.8114], ["Al", 0.1467, 0.4452, 0.768], ["O", 0.8554, 0.1807, 0.7349], ["O", 0.8997, 0.5708, 0.785], ["O", 0.4946, 0.7729, 0.8053], ["O", 0.352, 0.3993, 0.5711], ["Er", 0.481, 0.8135, 0.6935], ["O", 0.5946, 0.8339, 0.6388], ["O", 0.9897, 0.4699, 0.8977], ["O", 0.4875, 0.625, 0.6666], ["O", 0.0262, 0.2597, 0.5094], ["O", 0.7447, 0.2354, 0.8013], ["O", 0.9969, 0.8579, 0.9391], ["Al", 0.5561, 0.6587, 0.8348], ["Al", 0.9641, 0.9375, 0.7505], ["Al", 0.7015, 0.1888, 0.917], ["O", 0.3649, 0.1967, 0.7144], ["Al", 0.452, 0.2933, 0.59], ["Er", 0.5657, 0.468, 0.9241], ["O", 0.1567, 0.2471, 0.6069], ["O", 0.0821, 0.089, 0.9038], ["O", 0.8691, 0.7914, 0.6216], ["O", 0.4028, 0.4094, 0.8883], ["O", 0.0961, 0.9078, 0.5931], ["Al", 0.7207, 0.861, 0.607], ["O", 0.7748, 0.4888, 0.6345], ["O", 0.891, 0.9801, 0.8772], ["O", 0.8973, 0.9206, 0.7006], ["O", 0.8259, 0.247, 0.6249], ["Al", 0.1847, 0.18, 0.9317], ["O", 0.1841, 0.3268, 0.9106], ["O", 0.9838, 0.1143, 0.6028], ["Al", 0.99, 0.5398, 0.8471], ["O", 0.2516, 0.7079, 0.8106], ["O", 0.7999, 0.1796, 0.5469], ["Er", 0.3468, 0.2361, 0.8602], ["O", 0.3249, 0.1338, 0.9174], ["O", 0.6108, 0.6135, 0.9753], ["Er", 0.3767, 0.9468, 0.9064], ["Al", 0.7459, 0.5016, 0.4835], ["Al", 0.8511, 0.1333, 0.7884], ["O", 0.4105, 0.057, 0.8468], ["O", 0.831, 0.4092, 0.4485], ["O", 0.9872, 0.0328, 0.4828], ["O", 0.229, 0.1445, 0.4717], ["O", 0.9787, 0.3678, 0.5774], ["O", 0.2452, 0.1848, 0.8053], ["Al", 0.8315, 0.405, 0.8974], ["O", 0.4044, 0.905, 0.755], ["Al", 0.3154, 0.5534, 0.5633], ["O", 0.6015, 0.3402, 0.589], ["Al", 0.7035, 0.345, 0.6311], ["Al", 0.17, 0.7238, 0.8582], ["O", 0.5087, 0.444, 0.7347], ["Er", 0.7864, 0.0158, 0.4997], ["O", 0.5561, 0.9045, 0.8797], ["Al", 0.0876, 0.6404, 0.5132], ["O", 0.9911, 0.7035, 0.553], ["Al", 0.6087, 0.7845, 0.9093], ["O", 0.8411, 0.4874, 0.8505], ["O", 0.1766, 0.7376, 0.4873], ["O", 0.7617, 0.8021, 0.9011], ["Al", 0.9385, 0.7967, 0.6718], ["Al", 0.9586, 0.2888, 0.7183], ["O", 0.2939, 0.4562, 0.6845], ["Al", 0.88, 0.5217, 0.6744], ["O", 0.5947, 0.0123, 0.7989], ["O", 0.1436, 0.1561, 0.9831], ["O", 0.4027, 0.4023, 0.9736], ["O", 0.585, 0.9685, 0.4877], ["O", 0.6494, 0.4424, 0.7975], ["O", 0.7121, 0.6548, 0.4768], ["O", 0.1922, 0.5109, 0.9545], ["O", 0.7387, 0.0117, 0.626], ["O", 0.796, 0.4263, 0.53], ["O", 0.4349, 0.6374, 0.5446], ["O", 0.5616, 0.6484, 0.888], ["Al", 0.8308, 0.0997, 0.5951], ["O", 0.6359, 0.8657, 0.7302], ["O", 0.118, 0.4946, 0.8189], ["Al", 0.5033, 0.1903, 0.6864], ["O", 0.9781, 0.1647, 0.8225], ["O", 0.9006, 0.6629, 0.6994], ["O", 0.2024, 0.8583, 0.882], ["O", 0.076, 0.306, 0.756], ["O", 0.9877, 0.5528, 0.4858], ["O", 0.6232, 0.2929, 0.6731], ["O", 0.6283, 0.1548, 0.8699], ["O", 0.5974, 0.2587, 0.9502], ["O", 0.372, 0.6721, 0.7324], ["O", 0.6002, 0.4407, 0.4832], ["Al", 0.0985, 0.1242, 0.4992], ["Al", 0.7654, 0.5417, 0.8087], ["Er", 0.8966, 0.548, 0.5831], ["O", 0.8597, 0.4097, 0.7109], ["Er", 0.3703, 0.0336, 0.5151], ["Er", 0.4179, 0.1143, 0.7723], ["O", 0.2829, 0.6216, 0.6101], ["O", 0.7131, 0.1883, 0.4734], ["O", 0.0026, 0.5368, 0.6399], ["O", 0.5002, 0.82, 0.9481], ["Al", 0.8405, 0.9152, 0.926], ["O", 0.8448, 0.878, 0.4535], ["Al", 0.1923, 0.8812, 0.6365], ["O", 0.301, 0.4431, 0.7821], ["O", 0.7652, 0.4663, 0.9424], ["O", 0.8515, 0.9462, 0.561], ["Er", 0.4674, 0.7114, 0.6078]]}, "structure_after_r2scan": {"lattice_angstrom": [[11.336, 0.0, 0.0], [0.0, 11.336, 0.0], [0.0, 0.0, 32.69]], "sites_fractional": [["Ga", 0.9661, 0.9654, 0.4314], ["Ga", 0.2759, 0.2518, 0.431], ["Ga", 0.9742, 0.4817, 0.4354], ["Ga", 0.2597, 0.7717, 0.4443], ["Ga", 0.5037, 0.9584, 0.4365], ["Ga", 0.7566, 0.2633, 0.427], ["Ga", 0.4867, 0.4469, 0.44], ["Ga", 0.7683, 0.7415, 0.434], ["As", 0.123, 0.3686, 0.395], ["As", 0.3915, 0.1115, 0.3917], ["As", 0.1272, 0.8723, 0.3937], ["As", 0.3763, 0.6196, 0.4017], ["As", 0.6175, 0.3723, 0.3859], ["As", 0.8759, 0.122, 0.3887], ["As", 0.6282, 0.8547, 0.3896], ["As", 0.8841, 0.6221, 0.3876], ["Ga", 0.0021, 0.2494, 0.347], ["Ga", 0.2501, 0.9999, 0.3486], ["Ga", 0.0052, 0.7518, 0.3465], ["Ga", 0.249, 0.5023, 0.3517], ["Ga", 0.4979, 0.2436, 0.3452], ["Ga", 0.7454, 0.9974, 0.3473], ["Ga", 0.4912, 0.7386, 0.349], ["Ga", 0.7493, 0.5017, 0.3464], ["As", 0.125, 0.125, 0.3034], ["As", 0.375, 0.375, 0.3034], ["As", 0.125, 0.625, 0.3034], ["As", 0.375, 0.875, 0.3034], ["As", 0.625, 0.125, 0.3034], ["As", 0.875, 0.375, 0.3034], ["As", 0.625, 0.625, 0.3034], ["As", 0.875, 0.875, 0.3034], ["Ga", 0.0, 0.0, 0.2601], ["Ga", 0.25, 0.25, 0.2601], ["Ga", 0.0, 0.5, 0.2601], ["Ga", 0.25, 0.75, 0.2601], ["Ga", 0.5, 0.0, 0.2601], ["Ga", 0.75, 0.25, 0.2601], ["Ga", 0.5, 0.5, 0.2601], ["Ga", 0.75, 0.75, 0.2601], ["As", 0.125, 0.375, 0.2167], ["As", 0.375, 0.125, 0.2167], ["As", 0.125, 0.875, 0.2167], ["As", 0.375, 0.625, 0.2167], ["As", 0.625, 0.375, 0.2167], ["As", 0.875, 0.125, 0.2167], ["As", 0.625, 0.875, 0.2167], ["As", 0.875, 0.625, 0.2167], ["Ga", 0.0, 0.25, 0.1734], ["Ga", 0.25, 0.0, 0.1734], ["Ga", 0.0, 0.75, 0.1734], ["Ga", 0.25, 0.5, 0.1734], ["Ga", 0.5, 0.25, 0.1734], ["Ga", 0.75, 0.0, 0.1734], ["Ga", 0.5, 0.75, 0.1734], ["Ga", 0.75, 0.5, 0.1734], ["As", 0.125, 0.125, 0.13], ["As", 0.375, 0.375, 0.13], ["As", 0.125, 0.625, 0.13], ["As", 0.375, 0.875, 0.13], ["As", 0.625, 0.125, 0.13], ["As", 0.875, 0.375, 0.13], ["As", 0.625, 0.625, 0.13], ["As", 0.875, 0.875, 0.13], ["Ga", 0.9932, 0.0035, 0.0879], ["Ga", 0.2588, 0.2444, 0.0876], ["Ga", 0.9982, 0.5058, 0.0851], ["Ga", 0.2454, 0.7523, 0.0855], ["Ga", 0.4962, 0.0027, 0.0859], ["Ga", 0.7453, 0.2562, 0.0865], ["Ga", 0.4988, 0.5041, 0.0852], ["Ga", 0.7507, 0.7519, 0.0837], ["As", 0.1387, 0.3786, 0.049], ["As", 0.3826, 0.1301, 0.0379], ["As", 0.1121, 0.8808, 0.0427], ["As", 0.3726, 0.634, 0.0405], ["As", 0.6305, 0.3859, 0.0419], ["As", 0.8691, 0.1281, 0.0437], ["As", 0.6154, 0.8783, 0.0423], ["As", 0.8787, 0.6312, 0.0349], ["Ga", 0.0185, 0.2449, 0.0105], ["Ga", 0.2226, 0.0229, 0.0033], ["Ga", 0.9617, 0.8028, 0.9941], ["Ga", 0.2779, 0.4758, 0.0022], ["Ga", 0.4986, 0.2795, 0.9952], ["Ga", 0.7421, 0.0047, 0.9999], ["Ga", 0.5155, 0.7372, 0.9956], ["Ga", 0.7325, 0.5252, 0.9923], ["Al", 0.8894, 0.2988, 0.535], ["O", 0.4314, 0.5513, 0.8193], ["Al", 0.4045, 0.5341, 0.7045], ["Er", 0.6945, 0.0137, 0.6957], ["O", 0.8377, 0.2343, 0.8974], ["Al", 0.0583, 0.415, 0.9393], ["Er", 0.4092, 0.0165, 0.6168], ["O", 0.0496, 0.0397, 0.7561], ["Er", 0.159, 0.3382, 0.5512], ["Al", 0.5424, 0.885, 0.7745], ["O", 0.2224, 0.9449, 0.9534], ["Al", 0.9552, 0.6427, 0.7468], ["Al", 0.1044, 0.9324, 0.918], ["O", 0.22, 0.0297, 0.6328], ["Al", 0.4559, 0.4276, 0.7864], ["O", 0.8178, 0.8705, 0.9815], ["O", 0.9634, 0.7836, 0.7697], ["O", 0.6587, 0.3735, 0.8782], ["O", 0.0825, 0.5541, 0.7337], ["O", 0.5108, 0.0332, 0.6705], ["Al", 0.2685, 0.5482, 0.8222], ["O", 0.2269, 0.5852, 0.8753], ["O", 0.1609, 0.5304, 0.5422], ["O", 0.6293, 0.7889, 0.5673], ["Er", 0.5076, 0.7977, 0.5196], ["O", 0.6946, 0.6752, 0.8213], ["Al", 0.1209, 0.0703, 0.593], ["O", 0.3762, 0.8809, 0.4658], ["Al", 0.2614, 0.4627, 0.9087], ["Al", 0.3457, 0.7591, 0.7753], ["O", 0.3392, 0.8415, 0.6408], ["O", 0.4032, 0.218, 0.6333], ["O", 0.1786, 0.0961, 0.5429], ["O", 0.4513, 0.1893, 0.5468], ["Er", 0.8447, 0.813, 0.8343], ["O", 0.8311, 0.9702, 0.7877], ["O", 0.3773, 0.3448, 0.4602], ["O", 0.4088, 0.9253, 0.5569], ["O", 0.9679, 0.3373, 0.97], ["O", 0.087, 0.7869, 0.6644], ["Er", 0.674, 0.3197, 0.738], ["Al", 0.5479, 0.0287, 0.8493], ["Er", 0.1549, 0.5949, 0.6666], ["Al", 0.9485, 0.8389, 0.5757], ["O", 0.0018, 0.6956, 0.8535], ["O", 0.5741, 0.1564, 0.732], ["Er", 0.6185, 0.2814, 0.5223], ["O", 0.7387, 0.0466, 0.9431], ["Er", 0.2346, 0.2699, 0.669], ["Al", 0.9334, 0.1217, 0.8748], ["O", 0.0319, 0.2682, 0.6735], ["Al", 0.9811, 0.2571, 0.6221], ["Al", 0.6259, 0.2904, 0.834], ["Al", 0.0876, 0.1608, 0.7859], ["O", 0.4731, 0.2809, 0.8109], ["Al", 0.1277, 0.4397, 0.7681], ["O", 0.8385, 0.1749, 0.7341], ["O", 0.8611, 0.5567, 0.7736], ["O", 0.4833, 0.7677, 0.8034], ["O", 0.3369, 0.4028, 0.5732], ["Er", 0.4675, 0.811, 0.6933], ["O", 0.5916, 0.8227, 0.6434], ["O", 0.974, 0.4706, 0.9009], ["O", 0.4764, 0.6217, 0.6678], ["O", 0.0211, 0.2629, 0.509], ["O", 0.7276, 0.2304, 0.7999], ["O", 0.987, 0.8541, 0.9381], ["Al", 0.5421, 0.6542, 0.8343], ["Al", 0.9434, 0.9288, 0.7508], ["Al", 0.6912, 0.1823, 0.9171], ["O", 0.3516, 0.1922, 0.7125], ["Al", 0.4416, 0.2961, 0.5883], ["Er", 0.5525, 0.4653, 0.9232], ["O", 0.1471, 0.2428, 0.6071], ["O", 0.0674, 0.0861, 0.9036], ["O", 0.8573, 0.7922, 0.6201], ["O", 0.3876, 0.404, 0.8881], ["O", 0.086, 0.9028, 0.5907], ["Al", 0.7062, 0.8576, 0.6082], ["O", 0.7681, 0.4852, 0.6306], ["O", 0.8777, 0.9746, 0.8766], ["O", 0.8793, 0.9137, 0.7004], ["O", 0.8162, 0.241, 0.6243], ["Al", 0.1714, 0.1773, 0.9308], ["O", 0.166, 0.3246, 0.9098], ["O", 0.9739, 0.109, 0.6017], ["Al", 0.9834, 0.5367, 0.8517], ["O", 0.2384, 0.7058, 0.8099], ["O", 0.7912, 0.1769, 0.5461], ["Er", 0.331, 0.2319, 0.8585], ["O", 0.3111, 0.1334, 0.9157], ["O", 0.5999, 0.6111, 0.9742], ["Er", 0.3632, 0.9481, 0.9055], ["Al", 0.7438, 0.4969, 0.483], ["Al", 0.8341, 0.1273, 0.7877], ["O", 0.3959, 0.0567, 0.8467], ["O", 0.8291, 0.4038, 0.4481], ["O", 0.9778, 0.036, 0.4826], ["O", 0.2204, 0.1455, 0.4699], ["O", 0.9707, 0.3605, 0.5776], ["O", 0.2308, 0.1782, 0.8039], ["Al", 0.815, 0.4033, 0.8958], ["O", 0.3888, 0.9034, 0.7543], ["Al", 0.298, 0.5575, 0.5667], ["O", 0.5926, 0.3374, 0.588], ["Al", 0.695, 0.341, 0.6299], ["Al", 0.1565, 0.7243, 0.857], ["O", 0.4925, 0.4382, 0.7342], ["Er", 0.7777, 0.0142, 0.4987], ["O", 0.5399, 0.9019, 0.8785], ["Al", 0.078, 0.6388, 0.5134], ["O", 0.977, 0.6999, 0.552], ["Al", 0.5928, 0.7825, 0.9085], ["O", 0.8373, 0.482, 0.8477], ["O", 0.1724, 0.7321, 0.4878], ["O", 0.7464, 0.7995, 0.9008], ["Al", 0.9269, 0.795, 0.67], ["Al", 0.9439, 0.2808, 0.717], ["O", 0.2785, 0.4533, 0.6841], ["Al", 0.8696, 0.5151, 0.6717], ["O", 0.575, 0.0137, 0.7981], ["O", 0.1364, 0.1549, 0.9828], ["O", 0.402, 0.4024, 0.9746], ["O", 0.5784, 0.9707, 0.4885], ["O", 0.6316, 0.4352, 0.7973], ["O", 0.7157, 0.6476, 0.4757], ["O", 0.1842, 0.5051, 0.9545], ["O", 0.7267, 0.0086, 0.6252], ["O", 0.7915, 0.4228, 0.5301], ["O", 0.4142, 0.6466, 0.548], ["O", 0.5432, 0.6457, 0.8878], ["Al", 0.8205, 0.0944, 0.5939], ["O", 0.6188, 0.8677, 0.7295], ["O", 0.0994, 0.4924, 0.8185], ["Al", 0.4912, 0.1877, 0.6846], ["O", 0.9618, 0.1593, 0.8221], ["O", 0.892, 0.6582, 0.6953], ["O", 0.1925, 0.8576, 0.8809], ["O", 0.0574, 0.3001, 0.7563], ["O", 0.9833, 0.5484, 0.4855], ["O", 0.6117, 0.2911, 0.6719], ["O", 0.6161, 0.1528, 0.8698], ["O", 0.59, 0.2574, 0.9493], ["O", 0.3561, 0.6703, 0.7315], ["O", 0.5978, 0.435, 0.4832], ["Al", 0.0904, 0.1275, 0.4979], ["Al", 0.7504, 0.5336, 0.8075], ["Er", 0.8955, 0.5386, 0.5815], ["O", 0.8441, 0.3981, 0.7061], ["Er", 0.3577, 0.0523, 0.512], ["Er", 0.4049, 0.1143, 0.7711], ["O", 0.2688, 0.6238, 0.614], ["O", 0.7076, 0.1852, 0.4731], ["O", 0.9964, 0.5269, 0.6387], ["O", 0.4884, 0.8215, 0.9481], ["Al", 0.8294, 0.9096, 0.9257], ["O", 0.8382, 0.8795, 0.4533], ["Al", 0.1838, 0.873, 0.6336], ["O", 0.2832, 0.4381, 0.7822], ["O", 0.7496, 0.4642, 0.9408], ["O", 0.8413, 0.9455, 0.5589], ["Er", 0.4614, 0.7064, 0.6103]]}, "definitions": "The barrier for holes is the channel's valence edge less the insulator's, and that for electrons is the insulator's conduction edge less the channel's. By our own rule, the glass's valence edge passes over one filled level for every 20 anions, which in oxides usually puts it 0.2 to 0.7 eV under the highest, and with nitrogen can put it further. Its conduction edge passes over up to as many empty levels that are spread over fewer than ten atoms.", "run_times": ["r²SCAN and HSE06 on the channel's crystal in our DFT code (8 atoms): 46 s on 16 vCPUs (Intel Xeon).", "melt, quench and vibrations of the glass with PET-MAD, 6 runs (115 atoms): 2,223 to 2,359 s each on 4 vCPUs (AMD EPYC).", "r²SCAN relaxation of the glass in our DFT code, 6 runs (115 atoms): 125 to 364 s each on 16 vCPUs (AMD EPYC, Intel Xeon).", "levels of the glass in our DFT code, once with HSE06 and twice with dielectric-dependent PBE0, 6 runs (115 atoms): 325 to 509 s each on 16 vCPUs (AMD EPYC, Intel Xeon).", "melt and quench of the insulator on the channel with PET-MAD, 10 runs (250 atoms): 1,013 to 1,496 s each on 16 vCPUs (AMD EPYC, Intel Xeon).", "r²SCAN relaxation of the stack in our DFT code, 10 runs (250 atoms): 264 to 833 s each on 16 vCPUs (AMD EPYC, Intel Xeon)."]}